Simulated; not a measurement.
{"material": "amorphous Ta₇₃Ge₂₀Ga₇ oxide", "family": "optical oxide films and glasses", "design": {"base": "Ta", "second": "Ge", "second_percent": 20, "third": "Ga", "third_percent": 7, "fourth": null, "fourth_percent": 0}, "nominal_atomic_percent": {"Ga": 2.1, "Ge": 6.01, "O": 69.97, "Ta": 21.92}, "method": "One cell of this glass, which learned potentials quenched from the melt and DFT then relaxed. One cell's values scatter about the glass's. Springs kept the hot anions from pairing. So fast a quench leaves more disorder than a real glass has, and the composition may really crystallise or unmix. VASP then calculated the cells in r²SCAN+rVV10 at one k-point, without spin. A cell counts as relaxed if no force is over 0.15 eV/Å. A learned potential proposes how the ions follow a strain or a field, and directions in which it slides are pinned. That can leave one cell's modulus a fifth too high. The moduli are Voigt's averages, an upper bound. Neighbours are counted within 1.32 times the cation's usual distance to its three nearest anions, and their means are over the cations. The mean bond length averages each kind of bond's median. The formation energy is from the elements' crystals and molecules, whose runs had their own cutoff and k-meshes, with no correction. The electrons' responses are plain r²SCAN's. The spectrum is of independent electrons on a finer mesh, with the empty bands raised by HSE06's shift. Tauc's line is fitted where α is 30,000 to 200,000 per cm, and no gap is given where it ends well below the cells' lowest transitions. The index is at 633 nm, from ε∞ in a finite field, with that spectrum's dispersion.", "check_against_measurements": {"summary": "Against measurements on dense films and bulk glasses of oxides and oxynitrides, this method's mean error, and its root-mean-square error in a change, were: density 1% low and 5% (45 cases); Young's modulus 18% low and 21% (29 cases); index 1% high and 3% (34 cases); dielectric constant κ 3% low and 37% (76 cases); Tauc gap 13% low and 23% (31 cases, and 1 with no value). Over amorphous materials of all sorts, they were 1% high and 2% for 50 bond lengths, and 1% high and 13% for 53 coordination numbers. No formation energy or thermal conductivity was compared.", "properties": {"density": {"bar": "met", "least_change_taken_as_resolved": "12%"}, "Young's modulus": {"bar": "missed, with an error in a change of 21% (23% among films), against a bar of 11% and 64% for predicting no change", "least_change_taken_as_resolved": "26%"}, "refractive index": {"bar": "missed, with an error in a change of 4.1% among films, against a bar of 3.5% and 19% for predicting no change", "least_change_taken_as_resolved": "7%"}, "dielectric constant κ": {"bar": "missed, with an error in a change of 37% (45% among films), against a bar of 15% and 90% for predicting no change", "least_change_taken_as_resolved": "57%"}, "Tauc gap": {"bar": "missed, with an error in a change of 23%, against a bar of 9% and 39% for predicting no change", "least_change_taken_as_resolved": "26%"}, "mean bond length": {"bar": "missed, with an error in a change of 2.7% among films, against a bar of 2% and 22% for predicting no change", "least_change_taken_as_resolved": "4%"}, "mean coordination number": {"bar": "missed, with an error in a change of 13% (15% among films), against a bar of 10% and 69% for predicting no change", "least_change_taken_as_resolved": "17%"}}}, "atoms_in_the_cell": {"Ga": 2, "Ge": 6, "O": 70, "Ta": 22}, "density_g_per_cm3": 6.414, "youngs_modulus_gpa": 74.789, "mean_coordination": 5.2, "mean_bond_length_angstrom": 1.916, "formation_energy_ev_per_atom": -2.721, "static_dielectric_constant": 13.296, "refractive_index": 1.954, "tauc_gap_ev": 4.769, "bulk_modulus_gpa": 42.872, "shear_modulus_gpa": 30.924, "electronic_dielectric_constant": 3.679, "hse06_gap_between_levels_at_gamma_ev": 4.557, "failures": [], "structure_from_the_learned_potential": {"cubic_cell_side_angstrom": 11.414, "positions_angstrom": {"Ga": [[0.414, 9.551, 7.395], [6.532, 7.052, 0.388]], "Ge": [[0.849, 9.948, 4.256], [9.05, 11.238, 8.083], [0.867, 0.006, 0.231], [10.721, 2.761, 1.002], [5.456, 1.535, 3.777], [10.182, 4.515, 9.05]], "O": [[8.521, 4.122, 8.967], [11.362, 10.528, 1.348], [2.62, 2.549, 4.106], [1.939, 4.489, 7.757], [4.686, 0.636, 8.163], [2.941, 0.464, 6.052], [8.216, 0.574, 0.168], [11.015, 5.669, 4.732], [8.305, 9.251, 0.707], [7.321, 2.87, 1.668], [3.88, 4.962, 5.18], [6.542, 6.022, 8.742], [3.028, 7.286, 1.671], [0.559, 11.134, 9.936], [4.727, 2.035, 0.551], [4.86, 6.507, 10.918], [6.485, 8.44, 10.451], [10.173, 10.262, 7.252], [4.409, 0.538, 2.828], [10.657, 5.796, 10.152], [5.284, 1.875, 5.461], [5.647, 7.103, 5.462], [9.863, 1.814, 2.205], [1.849, 6.504, 6.201], [0.173, 8.084, 8.488], [5.337, 9.355, 3.757], [0.632, 1.231, 7.188], [4.592, 3.935, 9.017], [5.552, 10.724, 6.236], [7.139, 1.123, 3.622], [1.774, 5.209, 3.319], [5.511, 11.137, 10.798], [9.399, 5.026, 2.499], [3.848, 4.661, 1.617], [7.624, 9.249, 4.643], [1.033, 9.17, 5.752], [11.4, 3.305, 9.291], [8.093, 10.441, 9.325], [6.529, 3.922, 10.898], [1.944, 7.158, 10.676], [8.737, 7.981, 2.675], [0.294, 3.953, 1.769], [11.211, 7.086, 1.936], [10.674, 8.529, 11.287], [6.453, 5.299, 1.616], [6.686, 8.516, 7.467], [2.335, 9.813, 3.313], [0.788, 3.339, 5.663], [4.215, 6.818, 7.854], [6.535, 2.825, 7.728], [8.919, 10.61, 2.613], [7.832, 0.475, 7.013], [4.065, 9.634, 1.172], [8.185, 6.259, 0.046], [2.395, 4.586, 10.798], [5.093, 3.174, 3.143], [2.013, 10.253, 8.0], [2.562, 0.284, 0.516], [2.251, 1.942, 9.281], [3.403, 7.387, 4.144], [0.61, 0.313, 4.403], [9.841, 1.175, 8.864], [6.073, 7.965, 1.895], [4.484, 9.35, 8.79], [3.93, 8.889, 6.206], [10.609, 5.233, 7.493], [0.235, 1.694, 11.395], [6.532, 10.824, 1.657], [9.498, 3.603, 0.061], [10.969, 9.158, 3.471]], "Ta": [[8.261, 4.715, 1.064], [7.254, 9.224, 2.706], [3.743, 8.691, 2.844], [0.161, 7.412, 10.165], [6.601, 4.211, 9.044], [11.266, 5.512, 2.872], [6.059, 1.133, 7.007], [6.082, 8.934, 5.634], [3.243, 6.12, 0.279], [3.303, 4.2, 3.608], [2.77, 3.714, 9.189], [7.26, 10.385, 10.991], [8.23, 0.862, 2.051], [0.617, 5.087, 6.295], [3.748, 6.845, 5.976], [1.556, 1.501, 5.47], [4.404, 0.037, 0.933], [0.315, 1.415, 9.022], [5.621, 7.811, 8.799], [10.15, 8.924, 1.779], [5.555, 3.543, 1.209], [3.723, 10.449, 7.405]]}}, "structure_relaxed_by_dft": {"cubic_cell_side_angstrom": 11.369, "positions_angstrom": {"Ga": [[0.397, 9.506, 7.324], [6.499, 7.04, 0.447]], "Ge": [[0.878, 9.885, 4.185], [9.018, 11.22, 8.044], [0.844, 11.332, 0.237], [10.706, 2.754, 0.994], [5.385, 1.519, 3.775], [10.176, 4.467, 9.059]], "O": [[8.503, 4.113, 8.939], [11.33, 10.464, 1.408], [2.64, 2.564, 4.096], [1.965, 4.38, 7.611], [4.636, 0.648, 8.15], [2.917, 0.439, 6.004], [8.233, 0.574, 0.197], [10.915, 5.682, 4.698], [8.256, 9.206, 0.77], [7.3, 2.874, 1.673], [3.905, 4.925, 5.196], [6.507, 6.016, 8.694], [3.001, 7.247, 1.654], [0.521, 11.031, 9.901], [4.703, 2.028, 0.536], [4.83, 6.532, 10.83], [6.455, 8.447, 10.466], [10.119, 10.24, 7.185], [4.341, 0.532, 2.808], [10.658, 5.765, 10.148], [5.185, 1.892, 5.45], [5.67, 7.064, 5.505], [9.838, 1.834, 2.218], [1.837, 6.472, 6.136], [0.143, 8.028, 8.404], [5.366, 9.366, 3.793], [0.638, 1.213, 7.132], [4.564, 3.917, 9.032], [5.504, 10.694, 6.233], [7.07, 1.107, 3.64], [1.761, 5.206, 3.35], [5.514, 11.127, 10.72], [9.373, 4.964, 2.473], [3.828, 4.66, 1.579], [7.636, 9.223, 4.701], [1.093, 9.144, 5.702], [0.065, 3.282, 9.276], [8.105, 10.405, 9.309], [6.537, 3.912, 10.862], [1.933, 7.203, 10.605], [8.677, 7.919, 2.701], [0.339, 3.949, 1.747], [11.155, 7.054, 1.844], [10.596, 8.568, 11.211], [6.416, 5.306, 1.595], [6.64, 8.517, 7.533], [2.372, 9.706, 3.261], [0.689, 3.303, 5.554], [4.165, 6.78, 7.848], [6.499, 2.838, 7.677], [8.867, 10.577, 2.659], [7.781, 0.484, 6.992], [4.089, 9.574, 1.114], [8.156, 6.255, 0.055], [2.328, 4.604, 10.714], [5.087, 3.171, 3.116], [1.971, 10.239, 7.975], [2.542, 0.246, 0.496], [2.264, 1.888, 9.266], [3.535, 7.295, 4.084], [0.625, 0.297, 4.308], [9.81, 1.212, 8.815], [5.994, 7.958, 1.952], [4.399, 9.3, 8.794], [3.917, 8.84, 6.188], [10.591, 5.18, 7.485], [0.24, 1.655, 11.354], [6.494, 10.808, 1.641], [9.489, 3.586, 0.022], [10.918, 9.067, 3.473]], "Ta": [[8.235, 4.676, 1.035], [7.244, 9.215, 2.769], [3.828, 8.625, 2.797], [0.138, 7.422, 10.107], [6.583, 4.206, 8.995], [11.223, 5.501, 2.851], [6.005, 1.141, 6.977], [6.085, 8.887, 5.682], [3.198, 6.118, 0.23], [3.323, 4.217, 3.6], [2.731, 3.68, 9.129], [7.239, 10.352, 10.962], [8.198, 0.885, 2.069], [0.586, 5.047, 6.228], [3.732, 6.813, 5.969], [1.535, 1.492, 5.405], [4.391, 0.039, 0.907], [0.344, 1.37, 8.979], [5.543, 7.782, 8.845], [10.103, 8.855, 1.766], [5.514, 3.554, 1.188], [3.689, 10.423, 7.379]]}}, "run_times": ["melt and quench on the learned potential PET-MAD-S 1.6 (with VASP's single points, to correct its pressure), 6 runs (100 atoms): 6,638 to 13,135 s each on 4 vCPUs (AMD EPYC).", "r²SCAN+rVV10 relaxation in VASP, 6 runs (100 atoms): 957 to 4,287 s each on 16 vCPUs (AMD EPYC, Intel Xeon).", "r²SCAN response to a field in VASP, 4 runs (100 atoms): 2,995 to 4,108 s each on 16 vCPUs (AMD EPYC).", "r²SCAN+rVV10 force constants in VASP, 4 runs (100 atoms): 1,320 to 1,857 s each on 16 vCPUs (AMD EPYC, Intel Xeon).", "r²SCAN+rVV10 elastic constants in VASP, 6 runs (100 atoms): 2,215 to 3,425 s each on 16 vCPUs (AMD EPYC).", "HSE06 levels in VASP, 4 runs (100 atoms): 255 to 386 s each on 16 vCPUs (AMD EPYC, Intel Xeon).", "r²SCAN optical spectrum in VASP, 4 runs (100 atoms): 781 to 1,255 s each on 16 vCPUs (AMD EPYC, Intel Xeon).", "r²SCAN response to a field in VASP (again, by damped steps, as the Born charges had missed their sum rule) (100 atoms): 5,802 s on 16 vCPUs (AMD EPYC)."]}